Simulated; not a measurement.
{"formula": "Bi2Pt2O7", "space_group": "Fd-3m", "property": "point defect", "of": {"defect": "Bi vacancy"}, "method": {"name": "HSE06 supercell at one k-point, with the atoms held where r²SCAN left them after a search in PBEsol, and corrected for its size", "program": "VASP 6.6.1, with our DFT code for the band gap and the permittivities, and pydefect 0.10.1 for the correction"}, "notes": ["A shallow level's depth isn't the hybrid's own, since the model takes its mass and permittivity from the study in r²SCAN.", "The remaining notes are on the crystal's structure and ground state.", "The ground state's two gaps alone don't show whether spin–orbit coupling has inverted the bands.", "With spin–orbit coupling a gap in r²SCAN is usually too narrow, unless the bands are inverted, so it needn't be nearer the real one than the gap without."], "caution": "Some of these results are doubtful; see the notes after them.", "structure": {"origin_choice": 2, "cell": {"a": 10.423}, "sites": [["Bi", "16c", 0, 0, 0], ["Pt", "16d", 0.5, 0.5, 0.5], ["O", "8a", 0.125, 0.125, 0.125], ["O", "48f", 0.4183, 0.125, 0.125]], "relaxed_in": "r²SCAN", "starting_structure": "a calculated one from the Materials Project"}, "values": {"host_band_gap_eV": 2.09, "stable_charges": [0, -1, -2, -3], "transition_levels": [{"charges": "0/-1", "above_valence_band_eV": 0.02, "below_conduction_band_eV": 2.07, "kind": "shallow acceptor"}, {"charges": "-1/-2", "above_valence_band_eV": 0.08, "below_conduction_band_eV": 2.01, "kind": "shallow acceptor"}, {"charges": "-2/-3", "above_valence_band_eV": 0.19, "below_conduction_band_eV": 1.9, "kind": "shallow acceptor"}]}, "ground_state": {"method": "r²SCAN", "program": "our DFT code", "energy_above_hull_meV_per_atom": 11, "magnetic_order": "none"}, "notes_on_the_results": {"notes": ["Charges from +1 to −3 were calculated, in a supercell of 88 atoms whose images lie 10.4 Å apart. There, at one mean-value k-point, away from Γ, VASP relaxed 19 defect structures with PBEsol, and then, with r²SCAN, the best at each charge that the defect held. A relaxation stops, often at its first step in the second functional, once it is predicted to gain under 4 meV more in the first or 8 meV in the second, and that gain is counted. One that runs out of steps may have up to 50 meV left. The size correction (after Kumagai and Oba) uses a static permittivity of 34.", "VASP then ran HSE06 on three of the defect's structures and on the perfect cell, with the atoms held. Those are the states that were stable in r²SCAN or might become so, and the hybrid hasn't tested any other charge. The valence-band top is the perfect cell's highest level, moved by r²SCAN's step from its k-point to the true top, and the gap of 2.1 eV is HSE06's by our DFT code. These values leave out spin–orbit coupling, which narrows the ground state's gap by 0.25 eV.", "As the Fermi level rises through the gap, the defect's charge goes from 0 to −1, then −2, then −3. (0/−1) is shallow: no deeper state of its hole was found, and a hydrogen-like model with a calculated band mass of 1.8 free-electron masses binds it by roughly 0.021 eV. (−1/−2) is shallow: no deeper state of its hole was found, and a hydrogen-like model with a calculated band mass of 1.8 free-electron masses binds it by roughly 0.084 eV. (−2/−3) is shallow: no deeper state of its hole was found, and a hydrogen-like model with a calculated band mass of 1.8 free-electron masses binds it by roughly 0.19 eV. No positive state was found to be stable in the gap.", "Counting from the valence-band top, the study from r²SCAN's energies, in the same gap, has (0/−1) shallow, about 0.021 eV from the valence-band top by a hydrogen-like model; (−1/−2) at 0.13 eV; (−2/−3) shallow, about 0.19 eV from the valence-band top by a hydrogen-like model.", "At a charge of −3, its 8 nearest O (at first 2.26 to 2.54 Å away) move by up to 0.1 Å outwards and 0.2 Å inwards.", "In HSE06 some of the charge is in a band at a charge of −2, so that state is left out.", "At a charge of −1, HSE06 leaves a force of 1.0 eV/Å, net of any in the perfect cell, on an atom of a localised state that misses being stable by 0.04 eV, so that state might gain up to some tenths of an eV by relaxing.", "At a charge of −1 or above, the vacancy's holes can bond the anions around it in many ways. So further starting structures brought those anions together, or moved one towards the empty site. The most promising new structures, if any, were also relaxed in r²SCAN, and count where it finds them clearly lower. A still lower one isn't ruled out. This method can miss carriers that trap themselves on low-spin Co in its oxides, so it may miss one on Pt here, and a shallow level may in truth be deep.", "These further numbers aren't settled. A state at a charge of −2 isn't counted, since some of the charge is in a band. If it is counted, then by HSE06's own states, at −1, −2 and −3, (−1/−2) lies 0.07 eV above the valence-band top, and (−2/−3) lies 0.16 eV above the valence-band top. The energy of so spread a hole depends on the cell. At its one k-point, the perfect crystal's highest filled level lies 0.08 eV below the valence-band top, and the hole gains up to 0.12 eV by exchange with itself.", "The remaining notes are on the crystal's structure and ground state.", "In our tests on compounds of Rh, Ir, Pd, Pt or Au with oxygen or a halogen, so narrow a gap in r²SCAN was typically 45 to 65% narrower than HSE06's, which may itself be too wide."], "on_the_method": {"known_error": "This sort of defect wasn't checked systematically, but donors' levels deeper than 0.1 eV were 0.3 eV from measured ones on average, and anion vacancies' 0.5 eV."}}, "run_times": {"this_property": ["Our DFT code, HSE06 single point (22 atoms, 4×4×4 k-mesh): 23 s on 16 vCPUs (AMD EPYC).", "Our DFT code, r²SCAN single point with band energies (22 atoms, 4×4×4 k-mesh, bands at 4 k-points): 14 s on 4 vCPUs (Intel Xeon).", "Our DFT code, r²SCAN DFPT Γ-point phonons, permittivity and Born charges with their ground state (22 atoms, 5×5×5 k-mesh, further k-points of its own for the field's response): 86 s on 16 vCPUs (AMD EPYC).", "Our DFT code, r²SCAN DFPT Γ-point phonons with their ground state (22 atoms, 7×7×7 k-mesh): 2.9 min on 16 vCPUs (AMD EPYC).", "pydefect, finite-size charge corrections, 23 runs: 1 to 3 s each on 4 vCPUs (AMD EPYC), summing to 47 s.", "Its runs, timed or not, include those on the perfect crystal, and the semilocal search for the defect's structures."]}}